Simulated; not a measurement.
{"series": "GaN with 12 X on cation sites and 12 Hf on cation sites, in a cell of 48 formula units, stress-free", "what_changes": "the element X", "about": "These values are gathered from the members' own records, and the series may have further members that aren't given here. A pair of members is compared in the methods that have both. The methods disagree on it if two put it in opposite orders, each by more than any stated margin, and it's otherwise too close to tell if one is within that margin. Signs are counted likewise. A percentage is null where the mean size is within the margin. Agreement between methods doesn't show that they're right.", "quantities": [{"quantity": "the rock salt phase's energy over the wurtzite phase's, in meV per formula unit", "methods_and_checks": ["DFT, from structures that the learned potential PET-MAD proposed. Each semilocal functional has its own relaxations, and any other method is a single point on those of r²SCAN+rVV10. Rock salt's cations are always quasi-random. The nearest checks against measurements follow, for r²SCAN+rVV10. The dopant's share past which rock salt is lower than wurtzite, against where it first appears in films: 33% off on 4 values (mark 25%). This missed our marks. It's 49% against 35 to 40% in AlScN, 37% against 58% in ZnMgO, and 19% against 30% in AlCrN."], "members": [{"member": "Mg", "r²SCAN+rVV10": 179.7, "r²SCAN": 234.1, "PBEsol": 161.2, "LDA": 152.0, "HSE06": 227.4}, {"member": "Ca", "r²SCAN+rVV10": 123.6, "r²SCAN": 168.3, "PBEsol": 115.2, "LDA": 99.8, "HSE06": 175.4}, {"member": "Zn", "r²SCAN+rVV10": 354.2, "r²SCAN": 409.9, "PBEsol": 343.0, "LDA": 347.4, "HSE06": 401.0}, {"member": "Be", "note": "Its own record lists a doubt. In r²SCAN, the rock salt phase distorted past our own limit of 0.40 Å rms.", "r²SCAN+rVV10": 407.0, "PBEsol": 382.0, "LDA": 388.0, "HSE06": 426.4}, {"member": "Sr", "note": "No value, as the rock salt phase distorted past our own limit of 0.40 Å rms."}], "agreement": {"margin": 2.0, "all methods": {"on_each_member's_sign": {"agree": 4, "disagree": 0}, "on_each_pair's_order": {"agree": 6, "disagree": 0}}, "PBEsol against r²SCAN+rVV10": {"on_each_member's_sign": {"agree": 4, "disagree": 0}, "on_each_pair's_order": {"agree": 6, "disagree": 0}, "mean_difference": -15.8, "mean_absolute_difference_as_percent_of_the_mean_size": 5.9, "mean_absolute_difference_in_changes_between_members_as_percent_of_their_mean_size": 5.6}, "LDA against r²SCAN+rVV10": {"on_each_member's_sign": {"agree": 4, "disagree": 0}, "on_each_pair's_order": {"agree": 6, "disagree": 0}, "mean_difference": -19.3, "mean_absolute_difference_as_percent_of_the_mean_size": 7.3, "mean_absolute_difference_in_changes_between_members_as_percent_of_their_mean_size": 6.6}, "HSE06 against r²SCAN+rVV10": {"on_each_member's_sign": {"agree": 4, "disagree": 0}, "on_each_pair's_order": {"agree": 6, "disagree": 0}, "mean_difference": 41.4, "mean_absolute_difference_as_percent_of_the_mean_size": 15.6, "mean_absolute_difference_in_changes_between_members_as_percent_of_their_mean_size": 9.6}, "r²SCAN against r²SCAN+rVV10": {"on_each_member's_sign": {"agree": 3, "disagree": 0}, "on_each_pair's_order": {"agree": 3, "disagree": 0}, "mean_difference": 51.6, "mean_absolute_difference_as_percent_of_the_mean_size": 23.5, "mean_absolute_difference_in_changes_between_members_as_percent_of_their_mean_size": 4.8}}}, {"quantity": "the wurtzite phase's gap, in eV", "methods_and_checks": ["DFT, from structures that the learned potential PET-MAD proposed. Each semilocal functional has its own relaxations, and any other method is a single point on those of r²SCAN+rVV10. The gap counts a defect's level. The nearest checks against measurements follow. The HSE06 gap, against AlScN, AlBN, AlYN and ZnMgO films: 12% off on 13 values (mark 10%); the changes are 39% off; 7 of 8 go the right way. This missed our marks."], "members": [{"member": "Mg", "r²SCAN+rVV10": 2.12, "r²SCAN": 2.12, "PBEsol": 1.67, "LDA": 1.85, "HSE06": 2.87}, {"member": "Ca", "r²SCAN+rVV10": 1.71, "r²SCAN": 1.71, "PBEsol": 1.32, "LDA": 1.47, "HSE06": 2.46}, {"member": "Zn", "r²SCAN+rVV10": 1.69, "r²SCAN": 1.7, "PBEsol": 1.3, "LDA": 1.46, "HSE06": 2.51}, {"member": "Be", "r²SCAN+rVV10": 2.53, "r²SCAN": 2.57, "PBEsol": 2.06, "LDA": 2.14, "HSE06": 3.3}, {"member": "Sr", "r²SCAN+rVV10": 1.31, "r²SCAN": 1.32, "PBEsol": 0.95, "LDA": 1.07, "HSE06": 2.05}], "agreement": {"margin": 0.03, "all methods": {"on_each_member's_sign": {"agree": 5, "disagree": 0}, "on_each_pair's_order": {"agree": 9, "disagree": 0, "too_close_to_tell": 1}}, "r²SCAN against r²SCAN+rVV10": {"on_each_member's_sign": {"agree": 5, "disagree": 0}, "on_each_pair's_order": {"agree": 9, "disagree": 0, "too_close_to_tell": 1}, "mean_difference": 0.012, "mean_absolute_difference_as_percent_of_the_mean_size": 0.6, "mean_absolute_difference_in_changes_between_members_as_percent_of_their_mean_size": 3.1}, "PBEsol against r²SCAN+rVV10": {"on_each_member's_sign": {"agree": 5, "disagree": 0}, "on_each_pair's_order": {"agree": 9, "disagree": 0, "too_close_to_tell": 1}, "mean_difference": -0.412, "mean_absolute_difference_as_percent_of_the_mean_size": 22.0, "mean_absolute_difference_in_changes_between_members_as_percent_of_their_mean_size": 9.8}, "LDA against r²SCAN+rVV10": {"on_each_member's_sign": {"agree": 5, "disagree": 0}, "on_each_pair's_order": {"agree": 9, "disagree": 0, "too_close_to_tell": 1}, "mean_difference": -0.274, "mean_absolute_difference_as_percent_of_the_mean_size": 14.6, "mean_absolute_difference_in_changes_between_members_as_percent_of_their_mean_size": 12.2}, "HSE06 against r²SCAN+rVV10": {"on_each_member's_sign": {"agree": 5, "disagree": 0}, "on_each_pair's_order": {"agree": 9, "disagree": 0, "too_close_to_tell": 1}, "mean_difference": 0.766, "mean_absolute_difference_as_percent_of_the_mean_size": 40.9, "mean_absolute_difference_in_changes_between_members_as_percent_of_their_mean_size": 6.3}}}, {"quantity": "the barrier to uniform reversal by the layered hexagonal structure, in meV per formula unit", "methods_and_checks": ["DFT, from structures that the learned potential PET-MAD proposed. Each semilocal functional has its own relaxations, and any other method is a single point on those of r²SCAN+rVV10. A barrier is its top over the starting state, so it leaves out the larger climb from any lower structure on the way. Barriers have no measured values. The nearest checks against measurements follow, for r²SCAN+rVV10. The steepest slope of a uniform reversal's energy against its polarisation, in stress-free cells, against alloy films' coercive fields: 4.0 times as large on 9 values (mark 50%). This missed our marks. In clamped AlScN it's 6 times. Films switch by nuclei and moving walls. That slope's relative changes, against those of coercive fields: the changes are 39% off; 12 of 14 go the right way. This met our marks."], "members": [{"member": "Mg", "r²SCAN+rVV10": 115.5, "r²SCAN": 126.7, "PBEsol": 102.4, "LDA": 100.9, "HSE06": 121.8}, {"member": "Ca", "r²SCAN+rVV10": 128.3, "r²SCAN": 139.6, "PBEsol": 112.7, "LDA": 107.8, "HSE06": 137.7}, {"member": "Zn", "r²SCAN+rVV10": 191.8, "r²SCAN": 201.1, "PBEsol": 178.4, "LDA": 184.2, "HSE06": 193.2}, {"member": "Be", "r²SCAN+rVV10": 220.3, "r²SCAN": 223.2, "PBEsol": 204.2, "LDA": 211.7, "HSE06": 218.8}, {"member": "Sr", "r²SCAN+rVV10": 193.2, "r²SCAN": 200.2, "PBEsol": 173.5, "LDA": 176.1, "HSE06": 195.5}], "agreement": {"margin": 2.0, "all methods": {"on_each_member's_sign": {"agree": 5, "disagree": 0}, "on_each_pair's_order": {"agree": 9, "disagree": 1}}, "r²SCAN against r²SCAN+rVV10": {"on_each_member's_sign": {"agree": 5, "disagree": 0}, "on_each_pair's_order": {"agree": 9, "disagree": 0, "too_close_to_tell": 1}, "mean_difference": 8.34, "mean_absolute_difference_as_percent_of_the_mean_size": 4.9, "mean_absolute_difference_in_changes_between_members_as_percent_of_their_mean_size": 7.7}, "PBEsol against r²SCAN+rVV10": {"on_each_member's_sign": {"agree": 5, "disagree": 0}, "on_each_pair's_order": {"agree": 9, "disagree": 0, "too_close_to_tell": 1}, "mean_difference": -15.6, "mean_absolute_difference_as_percent_of_the_mean_size": 9.2, "mean_absolute_difference_in_changes_between_members_as_percent_of_their_mean_size": 5.8}, "LDA against r²SCAN+rVV10": {"on_each_member's_sign": {"agree": 5, "disagree": 0}, "on_each_pair's_order": {"agree": 9, "disagree": 0, "too_close_to_tell": 1}, "mean_difference": -13.7, "mean_absolute_difference_as_percent_of_the_mean_size": 8.1, "mean_absolute_difference_in_changes_between_members_as_percent_of_their_mean_size": 12.5}, "HSE06 against r²SCAN+rVV10": {"on_each_member's_sign": {"agree": 5, "disagree": 0}, "on_each_pair's_order": {"agree": 9, "disagree": 0, "too_close_to_tell": 1}, "mean_difference": 3.58, "mean_absolute_difference_as_percent_of_the_mean_size": 2.5, "mean_absolute_difference_in_changes_between_members_as_percent_of_their_mean_size": 9.7}}}, {"quantity": "the barrier on the lowest free path found, in meV per formula unit", "methods_and_checks": ["DFT, from structures that the learned potential PET-MAD proposed. Each semilocal functional has its own relaxations, and any other method is a single point on those of r²SCAN+rVV10. A barrier is its top over the starting state, so it leaves out the larger climb from any lower structure on the way. On a free path the rows of atoms needn't reverse in step, so its barrier depends on the cell's size. The main method is r²SCAN+rVV10. The other methods have only the saddle that is highest in the main one. Barriers have no measured values. The nearest checks against measurements follow, for r²SCAN+rVV10. The steepest slope of a uniform reversal's energy against its polarisation, in stress-free cells, against alloy films' coercive fields: 4.0 times as large on 9 values (mark 50%). This missed our marks. In clamped AlScN it's 6 times. Films switch by nuclei and moving walls. That slope's relative changes, against those of coercive fields: the changes are 39% off; 12 of 14 go the right way. This met our marks."], "members": [{"member": "Mg", "r²SCAN+rVV10": 71.5, "r²SCAN": 68.5, "PBEsol": 66.3, "LDA": 67.1, "HSE06": 66.5}, {"member": "Ca", "r²SCAN+rVV10": 44.1, "r²SCAN": 46.2, "PBEsol": 41.0, "LDA": 40.3, "HSE06": 45.0}, {"member": "Zn", "r²SCAN+rVV10": 77.1, "r²SCAN": 72.4, "PBEsol": 71.3, "LDA": 76.0, "HSE06": 68.6}, {"member": "Be", "r²SCAN+rVV10": 64.4, "r²SCAN": 61.1, "PBEsol": 61.8, "LDA": 65.0, "HSE06": 58.0}, {"member": "Sr", "note": "Its own record lists a doubt. r²SCAN+rVV10 found no saddle near the free path's top, which was only relaxed across PET-MAD's path, and wasn't relaxed in other functionals.", "r²SCAN+rVV10": 37.4, "HSE06": 36.9}], "agreement": {"margin": 2.0, "all methods": {"on_each_member's_sign": {"agree": 5, "disagree": 0}, "on_each_pair's_order": {"agree": 10, "disagree": 0}}, "HSE06 against r²SCAN+rVV10": {"on_each_member's_sign": {"agree": 5, "disagree": 0}, "on_each_pair's_order": {"agree": 10, "disagree": 0}, "mean_difference": -3.9, "mean_absolute_difference_as_percent_of_the_mean_size": 7.2, "mean_absolute_difference_in_changes_between_members_as_percent_of_their_mean_size": 23.1}, "r²SCAN against r²SCAN+rVV10": {"on_each_member's_sign": {"agree": 4, "disagree": 0}, "on_each_pair's_order": {"agree": 6, "disagree": 0}, "mean_difference": -2.22, "mean_absolute_difference_as_percent_of_the_mean_size": 5.1, "mean_absolute_difference_in_changes_between_members_as_percent_of_their_mean_size": 19.5}, "PBEsol against r²SCAN+rVV10": {"on_each_member's_sign": {"agree": 4, "disagree": 0}, "on_each_pair's_order": {"agree": 6, "disagree": 0}, "mean_difference": -4.18, "mean_absolute_difference_as_percent_of_the_mean_size": 6.5, "mean_absolute_difference_in_changes_between_members_as_percent_of_their_mean_size": 11.0}, "LDA against r²SCAN+rVV10": {"on_each_member's_sign": {"agree": 4, "disagree": 0}, "on_each_pair's_order": {"agree": 6, "disagree": 0}, "mean_difference": -2.18, "mean_absolute_difference_as_percent_of_the_mean_size": 3.9, "mean_absolute_difference_in_changes_between_members_as_percent_of_their_mean_size": 16.7}}}, {"quantity": "the polarisation that reverses by the layered hexagonal structure, in μC/cm²", "methods_and_checks": ["DFT, from structures that the learned potential PET-MAD proposed. Each semilocal functional has its own relaxations, and any other method is a single point on those of r²SCAN+rVV10. The nearest checks against measurements follow, for r²SCAN+rVV10. The polarisation, against the remanent one of AlScN, AlBN, AlYN, AlGdN, GaScN and ZnMgO films: 7% off on 15 values (mark 10%); the changes are 37% off; 6 of 6 go the right way. This met our marks."], "members": [{"member": "Mg", "r²SCAN+rVV10": 109.3, "r²SCAN": 110.0, "PBEsol": 109.4, "LDA": 110.7}, {"member": "Ca", "r²SCAN+rVV10": 98.8, "r²SCAN": 99.6, "PBEsol": 99.5, "LDA": 100.0}, {"member": "Zn", "r²SCAN+rVV10": 115.6, "r²SCAN": 116.0, "PBEsol": 115.8, "LDA": 117.6}, {"member": "Be", "r²SCAN+rVV10": 109.4, "r²SCAN": 109.5, "PBEsol": 108.7, "LDA": 110.0}, {"member": "Sr", "r²SCAN+rVV10": 99.7, "r²SCAN": 99.7, "PBEsol": 100.2, "LDA": 101.7}], "agreement": {"margin": 0.3, "all methods": {"on_each_member's_sign": {"agree": 5, "disagree": 0}, "on_each_pair's_order": {"agree": 8, "disagree": 0, "too_close_to_tell": 2}}, "r²SCAN against r²SCAN+rVV10": {"on_each_member's_sign": {"agree": 5, "disagree": 0}, "on_each_pair's_order": {"agree": 8, "disagree": 0, "too_close_to_tell": 2}, "mean_difference": 0.4, "mean_absolute_difference_as_percent_of_the_mean_size": 0.4, "mean_absolute_difference_in_changes_between_members_as_percent_of_their_mean_size": 5.1}, "PBEsol against r²SCAN+rVV10": {"on_each_member's_sign": {"agree": 5, "disagree": 0}, "on_each_pair's_order": {"agree": 9, "disagree": 0, "too_close_to_tell": 1}, "mean_difference": 0.16, "mean_absolute_difference_as_percent_of_the_mean_size": 0.4, "mean_absolute_difference_in_changes_between_members_as_percent_of_their_mean_size": 7.4}, "LDA against r²SCAN+rVV10": {"on_each_member's_sign": {"agree": 5, "disagree": 0}, "on_each_pair's_order": {"agree": 9, "disagree": 0, "too_close_to_tell": 1}, "mean_difference": 1.44, "mean_absolute_difference_as_percent_of_the_mean_size": 1.4, "mean_absolute_difference_in_changes_between_members_as_percent_of_their_mean_size": 8.3}}}]}